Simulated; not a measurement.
{"formula": "K3Ag4F12", "space_group": "Im-3", "property": "orbital make-up of the electronic states", "method": {"name": "r²SCAN, with Löwdin's projections of the states", "program": "our DFT code", "known_error": "In our tests on 61 crystals, our DFT code and VASP agreed within 0.05 eV on a centre and 1 point on a share nine times in ten, but another choice of orbitals often changes a share by 10 to 60% of itself, and typically moves a centre by 0.1 eV, or by 0.3 for an early metal's d and 0.7 for a metal's p."}, "notes": ["Our DFT code projects the states on free atoms' orbitals, made orthogonal by Löwdin's method, and our own script averages over energy, so counts and shares are approximate.", "A shell's centre is the mean energy of the middle 80% of its filled states, over all its element's atoms, and its marks are the means around their 10% and 90% points. Its count includes its share of the bonds, so a formally empty shell has one too.", "What a shell has below the lowest energy that is counted, as in the 2s bands of N, O and F, is left out, so its count can be short.", "Energies are from the Fermi level, and states are counted down to −12 eV, or −17 for K 3p. A shell may have gaps between its marks, so its centre is a mean and needn't be a level. Weight in a distant band can pull a mark far out, and the centre too.", "Densities of states are of both spins, and are converged to about 5%, except beside narrow peaks and in dips. Those at the Fermi level are averaged over about 0.1 eV, so beside a steep edge they take in its tail.", "The empty d shell of K isn't projected on, though those of Ca, Sr and Ba are. So the other atoms' figures take in part of that weight, and can read up to about a fifth higher than they would beside one of those three.", "The rest of the states lies in shells that aren't named, such as most elements' outer s, or in no orbital, as between the atoms. Most metals' empty p shells aren't projected on, so their neighbours' counts and shares take in part of that weight."], "caution": "The crystal's structure or ground state is in some doubt; see the notes after the results.", "values": {"filled_shells": {"K 3p": {"electrons_per_atom": 6.0, "centre_eV": -11.77, "lower_mark_eV": -11.8, "upper_mark_eV": -11.7}, "Ag 4d": {"electrons_per_atom": 9.2, "centre_eV": -3.08, "lower_mark_eV": -5.7, "upper_mark_eV": -1.2}, "F 2p": {"electrons_per_atom": 5.7, "centre_eV": -3.63, "lower_mark_eV": -5.7, "upper_mark_eV": -1.8}}, "states_at_the_fermi_level_per_eV_per_atom": 0.28, "mean_states_per_eV_per_atom_in_ranges_from_the_fermi_level": {"−1.5 to 0 eV": 0.28, "−0.3 to 0 eV": 0.3, "0 to 0.3 eV": 0.27, "0 to 1.5 eV": 0.18}, "shares_at_the_fermi_level_percent": {"Ag 4d": 55, "F 2p": 42, "the rest": 3}, "states_at_the_fermi_level_per_eV_per_atom_of_its_element": {"Ag 4d": 0.73, "F 2p": 0.18}}, "structure": {"cell": {"a": 8.51}, "sites": [["K", "6b", 0, 0.5, 0.5], ["Ag", "8c", 0.25, 0.25, 0.25], ["F", "24g", 0, 0.2537, 0.2669]], "relaxed_in": "r²SCAN", "starting_structure": "a calculated one from the Alexandria database"}, "ground_state": {"method": "r²SCAN", "program": "our DFT code", "energy_above_hull_meV_per_atom": 3, "magnetic_order": "none"}, "notes_on_the_results": {"notes": ["Within 1.5 eV of the Fermi level the density of states, per eV and atom and averaged over about 0.1 eV, is highest (0.51) at the lower end of that range. Within 1.5 eV of the Fermi level it is lowest (0.000) at the upper end of that range.", "The remaining notes are on the crystal's structure and ground state.", "By the formula's charges, there are holes on its Ag or its anions, which r²SCAN may spread too far. So the real crystal may have moments or a gap, as most other salts with such holes do in our calculations."]}, "run_times": {"this_property": ["Our DFT code, r²SCAN single point with density of states (19 atoms, 6×6×6 k-mesh, 11×11×11 k-mesh for the density of states): 15 s on 16 vCPUs (AMD EPYC)."]}}